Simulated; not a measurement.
{"formula": "CuHgH2F8", "space_group": "P-1", "property": "relaxed structure and formation energy", "method": {"name": "r²SCAN+rVV10", "program": "dft", "known_error": "On molecular and organic crystals with hydrogen in our tests, none with a Hubbard U, it put 14 formation energies 0.1 eV per atom below their measured enthalpies, and made volumes 5% too small, on average. Its competing phases and elements may have used any of our builds. Put on one zero, their energies agreed within 0.13 meV per atom in nine of ten, but about one magnetic run in fifty ended in another state."}, "notes": ["A learned potential took the relaxation's first steps, and DFT finished it. No distortion of lower symmetry was looked for, except any that an order of spins or orbitals brings, so the crystal may be unstable against one.", "The values with spin–orbit coupling rest on a further run, with no atom moved and the spins started along c. All the others leave it out.", "The hull is built from a list of measured and predicted phases of these elements, in the same method. Most of those were relaxed by a learned potential and then loosely by DFT, which in a few left the potential's cell as it was.", "In our tests the cohesive energies of 22 transition metals missed by 0.4 eV per atom on average, and a compound carries its elements' errors in proportion.", "The states at the Fermi level are averaged over about 0.1 eV.", "A label such as F1 counts that element's sites, in the structure's order.", "Through its 6 F, Cu shares edges with 2 Cu. Through its 6 F, Hg shares edges with 2 Hg.", "The formation energy is relative to fcc Cu, solid Hg, H₂ molecules and F₂ molecules.", "Our list of phases has no other structure of this formula, so none was compared.", "Without a U, r²SCAN+rVV10 can turn an insulating oxide or halide with moments into a metal.", "r²SCAN+rVV10 can give a metal moments that are too large, or that the real one lacks, and can choose the wrong order."], "caution": "Some of these results are doubtful; see the notes after them.", "values": {"formation_energy_eV_per_atom": -1.46, "energy_above_hull_meV_per_atom": 104, "cohesive_energy_eV_per_atom": 2.85, "band_gap_eV": 0.0, "states_at_fermi_level_per_eV_per_atom": 0.28, "unenhanced_sommerfeld_coefficient_mJ_per_K2_per_mol_of_atoms": 0.66, "density_g_per_cm3": 5.16, "volume_Å3_per_atom": 11.21, "magnetic_order": "ferromagnetic", "kind_of_order_is_decided_in_this_method": false, "net_moment_μB_per_formula_unit": 0.34, "formation_energy_with_spin_orbit_eV_per_atom": -1.462, "band_gap_with_spin_orbit_eV": 0.0, "states_at_fermi_level_with_spin_orbit_per_eV_per_atom": 0.27, "dimensions_of_bonding": 1, "is_polar": false, "nearest_neighbours_Å": {"H–F": 0.96, "Cu–F": 1.75, "Hg–F": 2.09}, "neighbours": {"Cu": "6 F (2 at 1.75, 2 at 1.77 and 2 at 2.41 Å) [CuF₄ square]", "Hg": "6 F (2 at 2.09, 2 at 2.15 and 2 at 2.44 Å) [2 more F at 2.87 Å]", "H": "1 F at 0.96 Å, facing 1 F at 1.52 Å (F–H···F 178°)", "F1": "1 H at 1.52 Å (bonded to another atom) and 1 Cu at 1.77 Å", "F2": "2 Hg at 2.09 and 2.15 Å (107° apart)", "F3": "2 Cu at 1.75 and 2.41 Å (109° apart)", "F4": "1 H at 0.96 Å and 1 Hg at 2.44 Å"}, "shortest_distances_of_other_pairs_Å": {"Cu–Cu": 3.4, "Hg–Hg": 3.4}, "lowest_mixture_of_other_formulas": [{"formula": "CuF3", "space_group": "R-3c", "share_of_atoms": 0.333, "formation_energy_eV_per_atom": -1.698, "structure_is_from": "our own calculations"}, {"formula": "HF", "space_group": "Cmc2_1", "share_of_atoms": 0.333, "formation_energy_eV_per_atom": -1.678, "structure_is_from": "our own calculations"}, {"formula": "HgF4", "space_group": "P2_1/c", "share_of_atoms": 0.208, "formation_energy_eV_per_atom": -1.107, "structure_is_from": "our own calculations"}, {"formula": "HgF2", "space_group": "Pnma", "share_of_atoms": 0.125, "formation_energy_eV_per_atom": -1.662, "structure_is_from": "the Materials Project"}], "energy_above_that_mixture_meV_per_atom": 104}, "structure": {"cell": {"a": 3.403, "b": 4.99, "c": 8.95, "alpha": 105.03, "beta": 98.9, "gamma": 108.41}, "sites": [["Cu", "1a", 0, 0, 0], ["Hg", "1h", 0.5, 0.5, 0.5], ["H", "2i", 0.27, 0.2264, 0.765], ["F", "2i", 0.0676, 1.0199, 0.2031], ["F", "2i", 0.1512, 0.7803, 0.5272], ["F", "2i", 0.2488, 0.7393, 0.9687], ["F", "2i", 0.4903, 0.385, 0.7488]], "relaxed_in": "r²SCAN+rVV10", "before_relaxation": {"source": "a calculated one from the Alexandria database", "space_group": "P-1", "cell": {"a": 3.474, "b": 5.257, "c": 9.443, "alpha": 100.72, "beta": 95.57, "gamma": 109.26}, "sites": [["Cu", "1a", 0, 0, 0], ["Hg", "1h", 0.5, 0.5, 0.5], ["H", "2i", 0.2777, 0.2452, 0.7708], ["F", "2i", 0.0253, 0.9821, 0.1887], ["F", "2i", 0.1489, 0.7712, 0.5381], ["F", "2i", 0.2383, 0.7478, 0.9676], ["F", "2i", 0.4869, 0.4, 0.7433]]}}, "notes_on_the_results": {"notes": ["The strongest bonds, judged by their lengths, form chains and separate HF groups, and the shortest contact between those is H–F at 1.52 Å. Between atoms other than H it is Hg–F at 2.44 Å.", "The HgF₂ in the mixture lies 8 meV per atom below a measured form, which is in space group Fm-3m (COD 1010580).", "The magnetic order is undecided, since the lowest states are too close to rank with confidence.", "Its Fermi level lies about 0.5 eV below a gap of about 0.9 eV, with 1 hole between them for every 12 atoms."]}, "run_times": {"relaxation_and_ground_state": ["The learned potential PET-MAD, first guess at the structure, which DFT may not use (12 atoms): 9 s on 4 vCPUs (AMD EPYC).", "r²SCAN+rVV10 single point, 22 runs: from 11 s (12 atoms, 240 k-points, light settings) to 2.0 min (48 atoms, 70 k-points, spin-polarised, light settings) on 16 vCPUs (Intel Xeon), summing to 9.8 min.", "r²SCAN+rVV10 relaxation, 7 runs (spin-polarised): from 45 s (12 atoms, 308 k-points, 2 steps) to 2.9 min (24 atoms, 144 k-points, 12 steps) on 16 vCPUs (Intel Xeon), summing to 10 min.", "r²SCAN+rVV10 single point with band energies, 2 runs (12 atoms, 792 k-points, spin-polarised): 59 s (bands at 442 k-points) and 73 s (bands at 443 k-points) on 16 vCPUs (Intel Xeon).", "r²SCAN+rVV10 single point with density of states (12 atoms, 162 k-points, 1,296-point k-mesh for the density of states, spin-polarised): 26 s on 16 vCPUs (Intel Xeon).", "r²SCAN+rVV10+SOC single point with density of states (12 atoms, 162 k-points, 1,296-point k-mesh for the density of states): 2.1 min on 16 vCPUs (Intel Xeon).", "Together these used 6.6 vCPU-hours."]}}